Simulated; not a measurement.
{"formula": "HoSF", "space_group": "P4/nmm", "property": "dielectric response", "method": {"name": "r²SCAN perturbation theory, at 0 K", "program": "our DFT code", "known_error": "In our tests against measurements, in r²SCAN, electronic permittivities of main-group and closed-shell compounds were typically 4% too high (65 crystals), and static ones under 20 were 4% off (85, mostly measured at room temperature), but no tested crystal had 4f in the core without being an oxide."}, "notes": ["The indices and the reflectance, at normal incidence, hold well below the gap and above the vibrations, and the polarisability is by Clausius and Mossotti's relation. A single permittivity is a mean over directions, and the single index and the reflectance follow from the mean electronic permittivity. The principal indices are listed lowest first, and the birefringence is their spread.", "Tensors have x along a and y in the plane of a and b, and a Born tensor is that of the atom at its site's listed position, with a row for each direction of the field.", "The listed frequencies are harmonic, at Γ and transverse, with each degenerate set given once. Stability away from Γ wasn't calculated.", "The remaining notes are on the crystal's structure and ground state.", "Ho is calculated as trivalent, with its 4f electrons held in the core, so their moment and levels are left out. Its PAW file is pslibrary's, regenerated with an added f projector that was set by agreement with VASP.", "The gap in r²SCAN is typically 20 to 30% too narrow, by our tests."], "caution": "The crystal's structure or ground state is in some doubt; see the notes after the results.", "structure": {"origin_choice": 2, "cell": {"a": 3.743, "c": 6.776}, "sites": [["Ho", "2c", 0.25, 0.25, 0.226], ["S", "2c", 0.25, 0.25, 0.6453], ["F", "2a", 0.75, 0.25, 0]], "relaxed_in": "r²SCAN", "starting_structure": "a measured one from the Crystallography Open Database"}, "values": {"static_permittivity": 15.3, "electronic_permittivity": 5.36, "ionic_permittivity": 9.97, "refractive_index": 2.31, "principal_refractive_indices": [2.117, 2.407, 2.407], "birefringence": 0.29, "reflectance_below_the_gap": 0.157, "electronic_polarisability_Å3_per_formula_unit": 6.71, "static_permittivity_tensor": [[15.9, 0, 0], [0, 15.9, 0], [0, 0, 14.2]], "electronic_permittivity_tensor": [[5.79, 0, 0], [0, 5.79, 0], [0, 0, 4.48]], "born_charges_e": [{"site": "Ho", "mean": 3.9, "tensor": [[3.98, 0, 0], [0, 3.98, 0], [0, 0, 3.72]]}, {"site": "S", "mean": -2.22, "tensor": [[-2.63, 0, 0], [0, -2.63, 0], [0, 0, -1.42]]}, {"site": "F", "mean": -1.67, "tensor": [[-1.35, 0, 0], [0, -1.35, 0], [0, 0, -2.31]]}], "infrared_active_frequencies_cm-1": [197, 198, 223, 376], "permittivity_that_each_adds": [3.03, 4.88, 1.85, 0.22], "other_optical_frequencies_cm-1": [87, 159, 271, 280, 294, 340], "highest_polar_longitudinal_frequency_cm-1": 430}, "ground_state": {"method": "r²SCAN", "program": "our DFT code", "energy_above_hull_meV_per_atom": 0, "magnetic_order_without_4f_moments": "none"}, "notes_on_the_results": {"notes": ["Of the 9.97 that the ions add to the mean permittivity, 4.88 comes from the vibration at 198 cm⁻¹ (kinetic energy 75% F and 17% Ho), 3.03 from that at 197 cm⁻¹ (52% S, 24% F and 24% Ho) and 1.85 from that at 223 cm⁻¹ (78% S and 16% F). The polar vibrations' mean frequency, weighted by what each adds and taken over inverse squares, is 203 cm⁻¹.", "The lowest optical vibration's kinetic energy is 96% Ho, and the highest one's 67% F and 33% S.", "The structure's symmetry forbids piezoelectricity.", "The remaining notes are on the crystal's structure and ground state.", "Learned potentials relaxed some other structures of this formula and put them higher, and DFT didn't calculate them, so one may still be lower."]}, "run_times": {"this_property": ["Our DFT code, r²SCAN DFPT Γ-point phonons, permittivity and Born charges with their ground state (6 atoms, 150 k-points, 600-point k-mesh for the field's response in a reduced basis, 1,568-point k-mesh for the sum of the electric susceptibility): 94 s on 4 vCPUs (AMD EPYC)."]}}